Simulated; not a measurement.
{"formula": "Ti2Nb3B6", "space_group": "Cmmm", "property": "plasma frequency and Fermi velocity", "method": {"name": "r²SCAN", "program": "The DFT code and BoltzTraP2 26.3.1", "known_error": "In our tests on 28 metals, its plasma frequencies missed the measured ones by 13% in the median and were mostly too high, most of all in the magnets Fe and FeSn, at 1.7 and 2.6 times the measured."}, "notes": ["BoltzTraP2 interpolated the bands from 2334 irreducible k-points. The sums over the Fermi surface are at 300 K, without spin–orbit coupling. The plasma frequency is Drude's, unscreened. All electrons are taken to have one mean free path λ, which isn't calculated. Correlations that make electrons heavier are left out."], "structure": {"cell": {"a": 3.1, "b": 22.607, "c": 3.285}, "sites": [["Ti", "4i", 0, 0.3864, 0], ["Nb", "2a", 0, 0, 0], ["Nb", "4j", 0, 0.1932, 0.5], ["B", "4i", 0, 0.2721, 0], ["B", "4j", 0, 0.0819, 0.5], ["B", "4j", 0, 0.4597, 0.5]], "relaxed_in": "r²SCAN", "starting_structure": "a calculated one from the Open Quantum Materials Database"}, "values": {"plasma_frequency_eV": 3.63, "rms_fermi_velocity_1e5_m_per_s": 5.23, "resistivity_times_mean_free_path_1e-16_ohm_m2": 20.5, "lowest_plasma_frequency_eV": 2.97, "highest_plasma_frequency_eV": 4.41, "resistivity_times_mean_free_path_along_best_axis_1e-16_ohm_m2": 14.5, "resistivity_times_mean_free_path_along_worst_axis_1e-16_ohm_m2": 30.2}, "ground_state": {"method": "r²SCAN", "program": "dft", "energy_above_hull_meV_per_atom": 19, "magnetic_order": "none"}, "notes_on_the_results": {"notes": ["The plasma frequency is 4.41 eV along a, 3.35 along c and 2.97 along b, with a root mean square of 3.63. On their own k-mesh, these sums have 0.19 states per eV and atom at the Fermi level.", "The resistivity times λ is 14.5 × 10⁻¹⁶ Ω m² along a, 22.5 along c and 30.2 along b, with a harmonic mean of 20.5."]}, "run_times": {"this_property": ["r²SCAN single point with band energies, 8 runs (11 atoms, 560 k-points): from 9 s (bands at 320 k-points) to 18 s (bands at 1,167 k-points) on 16 vCPUs (AMD EPYC), summing to 96 s.", "BoltzTraP2, band interpolation and Boltzmann transport, 4 runs (11 atoms, 6 bands): from 5 s (818 irreducible k-points) to 24 s (2,334 irreducible k-points) on 4 vCPUs (AMD EPYC), summing to 42 s.", "Together these used 28 vCPU-minutes."]}}